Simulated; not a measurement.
{"formula": "La3Pd4Si4", "space_group": "Immm", "property": "plasma frequency and Fermi velocity", "method": {"name": "r²SCAN", "program": "The DFT code and BoltzTraP2 26.3.1", "known_error": "In our tests on 28 metals, its plasma frequencies missed the measured ones by 13% in the median and were mostly too high, most of all in the magnets Fe and FeSn, at 1.7 and 2.6 times the measured."}, "notes": ["BoltzTraP2 interpolated the bands from 1149 irreducible k-points. The sums over the Fermi surface are at 300 K, without spin–orbit coupling. The plasma frequency is Drude's, unscreened. All electrons are taken to have one mean free path λ, which isn't calculated. Correlations that make electrons heavier are left out."], "caution": "Some of these results are doubtful; see the notes after them.", "structure": {"cell": {"a": 4.271, "b": 4.294, "c": 24.61}, "sites": [["La", "2a", 0, 0, 0], ["La", "4j", 0.5, 0, 0.3528], ["Pd", "4i", 0, 0, 0.2485], ["Pd", "4j", 0.5, 0, 0.0987], ["Si", "4i", 0, 0, 0.4511], ["Si", "4j", 0.5, 0, 0.1988]], "relaxed_in": "r²SCAN", "starting_structure": "a calculated one from the Materials Project"}, "values": {"plasma_frequency_eV": 3.47, "rms_fermi_velocity_1e5_m_per_s": 3.7, "resistivity_times_mean_free_path_1e-16_ohm_m2": 17.0, "lowest_plasma_frequency_eV": 2.7, "highest_plasma_frequency_eV": 3.96, "resistivity_times_mean_free_path_along_best_axis_1e-16_ohm_m2": 12.9, "resistivity_times_mean_free_path_along_worst_axis_1e-16_ohm_m2": 28.0}, "ground_state": {"method": "r²SCAN", "program": "dft", "energy_above_hull_meV_per_atom": 0, "magnetic_order": "none"}, "notes_on_the_results": {"notes": ["The plasma frequency is 3.96 eV along a, 3.62 along b and 2.70 along c, with a root mean square of 3.47.", "The resistivity times λ is 12.9 × 10⁻¹⁶ Ω m² along a, 15.7 along b and 28.0 along c, with a harmonic mean of 17.0.", "These figures aren't quite converged: between the two densest k-meshes that were used, the lowest, the middle and the highest plasma frequency differ by 0.15, 0.00 and 0.05 eV, and their root mean square by 2%."]}, "run_times": {"this_property": ["r²SCAN single point with band energies, 7 runs (11 atoms, 200 k-points): from 12 s (bands at 176 k-points) to 46 s (bands at 1,149 k-points) on 16 vCPUs, summing to 2.3 min.", "BoltzTraP2, band interpolation and Boltzmann transport, 4 runs (11 atoms): from 4 s (7 bands, 75 irreducible k-points) to 8 s (7 bands, 1,149 irreducible k-points) on 4 vCPUs (Intel Xeon), summing to 20 s.", "Together these used 38 vCPU-minutes."]}}